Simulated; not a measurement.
{"formula": "C10H14N3O8P", "space_group": "P-1", "property": "electric field gradients and quadrupole couplings", "method": {"name": "r²SCAN+rVV10", "program": "dft", "known_error": "In our tests on 74 crystals, 83 quadrupole couplings of various elements lay typically 10% from the measured ones, and within 25% four times in five, though small ones can be far off."}, "notes": ["The gradients are for atoms at rest. Vzz is the tensor's principal value of largest size. A coupling is the size of eQVzz/h, for the isotope's tabulated quadrupole moment Q (Stone, IAEA, INDC(NDS)-0833, 2021). A site's number counts its element's sites in the structure's order.", "Our tests had no ²H, and no ¹⁴N in a molecule. Where water or a CH₃, NH₃ or NH₄ group turns, a measured coupling is an average, and can be far smaller.", "The remaining notes are on the crystal's structure and ground state.", "In a crystal of molecules, the gap in r²SCAN+rVV10 was typically 35 to 45% narrower than by G₀W₀ in our tests."], "caution": "Some of these results are doubtful; see the notes after them.", "values": {"sites": {"C1": {"Vzz_1e21_V_per_m2": 1.29, "asymmetry": 0.17}, "C2": {"Vzz_1e21_V_per_m2": 3.17, "asymmetry": 0.67}, "C3": {"Vzz_1e21_V_per_m2": 1.04, "asymmetry": 0.29}, "C4": {"Vzz_1e21_V_per_m2": 1.19, "asymmetry": 0.09}, "C5": {"Vzz_1e21_V_per_m2": 3.1, "asymmetry": 0.07}, "C6": {"Vzz_1e21_V_per_m2": 2.75, "asymmetry": 0.51}, "C7": {"Vzz_1e21_V_per_m2": 4.14, "asymmetry": 0.23}, "C8": {"Vzz_1e21_V_per_m2": 2.68, "asymmetry": 0.59}, "C9": {"Vzz_1e21_V_per_m2": 2.6, "asymmetry": 0.62}, "C10": {"Vzz_1e21_V_per_m2": 3.9, "asymmetry": 0.19}, "H1": {"Vzz_1e21_V_per_m2": 3.28, "asymmetry": 0.18, "isotope": "2H", "quadrupole_coupling_size_MHz": 0.226, "highest_NQR_line_MHz": 0.18}, "H2": {"Vzz_1e21_V_per_m2": 2.79, "asymmetry": 0.04, "isotope": "2H", "quadrupole_coupling_size_MHz": 0.193, "highest_NQR_line_MHz": 0.147}, "H3": {"Vzz_1e21_V_per_m2": 2.78, "asymmetry": 0.03, "isotope": "2H", "quadrupole_coupling_size_MHz": 0.192, "highest_NQR_line_MHz": 0.145}, "H4": {"Vzz_1e21_V_per_m2": 2.77, "asymmetry": 0.02, "isotope": "2H", "quadrupole_coupling_size_MHz": 0.192, "highest_NQR_line_MHz": 0.145}, "H5": {"Vzz_1e21_V_per_m2": 2.77, "asymmetry": 0.01, "isotope": "2H", "quadrupole_coupling_size_MHz": 0.191, "highest_NQR_line_MHz": 0.144}, "H6": {"Vzz_1e21_V_per_m2": 2.73, "asymmetry": 0.02, "isotope": "2H", "quadrupole_coupling_size_MHz": 0.189, "highest_NQR_line_MHz": 0.142}, "H7": {"Vzz_1e21_V_per_m2": 2.68, "asymmetry": 0.05, "isotope": "2H", "quadrupole_coupling_size_MHz": 0.185, "highest_NQR_line_MHz": 0.142}, "H8": {"Vzz_1e21_V_per_m2": 2.82, "asymmetry": 0.01, "isotope": "2H", "quadrupole_coupling_size_MHz": 0.195, "highest_NQR_line_MHz": 0.146}, "H9": {"Vzz_1e21_V_per_m2": 2.82, "asymmetry": 0.01, "isotope": "2H", "quadrupole_coupling_size_MHz": 0.195, "highest_NQR_line_MHz": 0.147}, "H10": {"Vzz_1e21_V_per_m2": 2.74, "asymmetry": 0.02, "isotope": "2H", "quadrupole_coupling_size_MHz": 0.189, "highest_NQR_line_MHz": 0.143}, "H11": {"Vzz_1e21_V_per_m2": 2.66, "asymmetry": 0.08, "isotope": "2H", "quadrupole_coupling_size_MHz": 0.184, "highest_NQR_line_MHz": 0.142}, "H12": {"Vzz_1e21_V_per_m2": 2.84, "asymmetry": 0.02, "isotope": "2H", "quadrupole_coupling_size_MHz": 0.197, "highest_NQR_line_MHz": 0.148}, "H13": {"Vzz_1e21_V_per_m2": 2.83, "asymmetry": 0.02, "isotope": "2H", "quadrupole_coupling_size_MHz": 0.195, "highest_NQR_line_MHz": 0.147}, "H14": {"Vzz_1e21_V_per_m2": 2.81, "asymmetry": 0.02, "isotope": "2H", "quadrupole_coupling_size_MHz": 0.194, "highest_NQR_line_MHz": 0.147}, "P": {"Vzz_1e21_V_per_m2": 0.3, "asymmetry": 0.64}, "O1": {"Vzz_1e21_V_per_m2": 16.8, "asymmetry": 0.92, "isotope": "17O", "quadrupole_coupling_size_MHz": 10.4, "highest_NQR_line_MHz": 2.79}, "O2": {"Vzz_1e21_V_per_m2": -23.1, "asymmetry": 0.62, "isotope": "17O", "quadrupole_coupling_size_MHz": 14.3, "highest_NQR_line_MHz": 4.03}, "O3": {"Vzz_1e21_V_per_m2": -21.1, "asymmetry": 0.85, "isotope": "17O", "quadrupole_coupling_size_MHz": 13.1, "highest_NQR_line_MHz": 3.55}, "O4": {"Vzz_1e21_V_per_m2": -16.2, "asymmetry": 0.27, "isotope": "17O", "quadrupole_coupling_size_MHz": 10.0, "highest_NQR_line_MHz": 2.96}, "O5": {"Vzz_1e21_V_per_m2": -22.7, "asymmetry": 0.63, "isotope": "17O", "quadrupole_coupling_size_MHz": 14.1, "highest_NQR_line_MHz": 3.96}, "O6": {"Vzz_1e21_V_per_m2": -22.0, "asymmetry": 0.71, "isotope": "17O", "quadrupole_coupling_size_MHz": 13.6, "highest_NQR_line_MHz": 3.77}, "O7": {"Vzz_1e21_V_per_m2": -21.9, "asymmetry": 0.73, "isotope": "17O", "quadrupole_coupling_size_MHz": 13.5, "highest_NQR_line_MHz": 3.74}, "O8": {"Vzz_1e21_V_per_m2": -21.6, "asymmetry": 0.76, "isotope": "17O", "quadrupole_coupling_size_MHz": 13.4, "highest_NQR_line_MHz": 3.68}, "N1": {"Vzz_1e21_V_per_m2": -2.0, "asymmetry": 0.35, "Vzz_axis": "at 58° to its shortest bond (to O)", "isotope": "14N", "quadrupole_coupling_size_MHz": 0.99, "highest_NQR_line_MHz": 0.828}, "N2": {"Vzz_1e21_V_per_m2": -1.95, "asymmetry": 0.32, "Vzz_axis": "at 61° to its shortest bond (to O)", "isotope": "14N", "quadrupole_coupling_size_MHz": 0.964, "highest_NQR_line_MHz": 0.8}, "N3": {"Vzz_1e21_V_per_m2": -2.07, "asymmetry": 0.38, "Vzz_axis": "at 61° to its shortest bond (to O)", "isotope": "14N", "quadrupole_coupling_size_MHz": 1.02, "highest_NQR_line_MHz": 0.864}}}, "structure": {"cell": {"a": 6.791, "b": 10.573, "c": 10.597, "alpha": 107.92, "beta": 101.11, "gamma": 104.46}, "sites": [["C", "2i", 0.0252, 0.374, 0.3407], ["C", "2i", 0.1508, 0.8778, 0.9195], ["C", "2i", 0.2045, 0.3564, 0.1075], ["C", "2i", 0.2064, 0.6021, 0.9086], ["C", "2i", 0.2226, -0.0089, 0.5597], ["C", "2i", 0.2293, 0.9344, 0.4169], ["C", "2i", 0.3137, 0.0178, 0.3501], ["C", "2i", 0.3239, 0.1441, 0.624], ["C", "2i", 0.3928, 0.1629, 0.4176], ["C", "2i", 0.3948, 0.2273, 0.5542], ["H", "2i", 0.073, 0.9461, 0.7737], ["H", "2i", 0.1604, 0.4713, 0.3882], ["H", "2i", 0.0602, 0.2938, 0.3769], ["H", "2i", 0.1127, 0.6061, 0.6298], ["H", "2i", 0.1636, 0.3316, -0.0041], ["H", "2i", 0.1281, 0.4883, 0.8588], ["H", "2i", 0.1526, 0.9118, 0.0282], ["H", "2i", 0.2973, 0.4679, 0.1619], ["H", "2i", 0.2378, 0.6345, 0.0205], ["H", "2i", 0.2983, 0.2925, 0.132], ["H", "2i", 0.3136, 0.9095, 0.9134], ["H", "2i", 0.3207, 0.9706, 0.2458], ["H", "2i", 0.3552, 0.6313, 0.8835], ["H", "2i", 0.4593, 0.3408, 0.606], ["P", "2i", 0.0344, 0.6853, 0.8439], ["O", "2i", 0.019, 0.9345, 0.8504], ["O", "2i", 0.112, 0.7036, 0.3999], ["O", "2i", 0.1366, 0.7429, 0.2138], ["O", "2i", 0.1322, 0.9194, 0.6178], ["O", "2i", 0.3838, 0.1483, 0.8465], ["O", "2i", 0.3669, 0.3387, 0.8142], ["O", "2i", 0.4614, 0.6233, 0.5963], ["O", "2i", 0.5006, 0.1874, 0.2318], ["N", "2i", 0.153, 0.7847, 0.3397], ["N", "2i", 0.3581, 0.2144, 0.7712], ["N", "2i", 0.4831, 0.2475, 0.3467]], "relaxed_in": "r²SCAN+rVV10", "starting_structure": "a measured one from the Crystallography Open Database"}, "ground_state": {"method": "r²SCAN+rVV10", "program": "dft", "energy_above_hull_meV_per_atom": 550, "magnetic_order": "none"}, "notes_on_the_results": {"notes": ["By Löwdin's projections, N1's p orbital along the axis of Vzz holds 1.12 electrons, and the two across it 1.07 each on average; N2's p orbital along the axis of Vzz holds 1.12 electrons, and the two across it 1.07 each on average; N3's p orbital along the axis of Vzz holds 1.13 electrons, and the two across it 1.07 each on average. These counts move charge from anions to cations, so they compare only between sites with like neighbours, and to about 0.03 electron. In our tests an imbalance of under 0.2 electron followed the gradient poorly.", "Where the asymmetry is near 1, Vzz's sign and axis say little.", "The remaining notes are on the crystal's structure and ground state.", "The crystal's relaxation moved far from the starting structure.", "Its volume ends 10% smaller and its cell's a ends 8% shorter than in the measured structure from which it began. The calculation leaves out thermal and zero-point expansion."]}, "run_times": {"this_property": ["r²SCAN+rVV10 single point with electric field gradients (72 atoms, 72 k-points): 83 s on 16 vCPUs (Intel Xeon).", "r²SCAN+rVV10 single point (72 atoms, 72 k-points): 2.5 min on 16 vCPUs (Intel Xeon).", "Together these used 62 vCPU-minutes."]}}